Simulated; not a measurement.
{"material": "amorphous Ge₄₉Te₃₃Se₁₈", "nominal_atomic_percent": {"Ge": 49.0, "Se": 18.0, "Te": 33.0}, "how_its_cells_were_made": "A learned potential (a NEP) cooled 6 melts of about 100 atoms (starting temperature 1200 K) at 0.7 to 6.3 K/ps, under 0.3 GPa, and another, PET-MAD, annealed them. VASP, in r²SCAN+rVV10 without spin, then relaxed each glass's atoms and volume at 0 K. The melts were cooled under a load, which was chosen to bring six trial glasses near their measured densities. So fast a quench leaves more disorder than a real glass has, and the composition may really crystallise or unmix.", "remarks": ["Some of these results are doubtful; see the notes after them."], "cell": "Number 2 of 5. One cell's values scatter about the glass's.", "atoms_in_the_cell": {"Ge": 49, "Se": 18, "Te": 33}, "structure": {"method": "A learned potential's quench, last relaxed in r²SCAN+rVV10 by our DFT code.", "cubic_cell_side_angstrom": 14.274, "positions_angstrom": {"Ge": [[3.76, 4.91, 10.68], [2.45, 4.91, 2.73], [5.25, 0.79, 12.63], [10.04, 5.51, 10.48], [4.36, 8.74, 5.49], [12.2, 8.1, 9.39], [1.07, 12.85, 14.04], [12.97, 1.84, 0.02], [4.94, 5.19, 13.0], [12.22, 6.18, 1.03], [4.2, 4.63, 6.29], [3.34, 6.98, 9.19], [13.46, 5.86, 11.86], [7.8, 7.33, 13.42], [14.11, 9.97, 5.42], [9.36, 12.47, 1.25], [10.9, 13.75, 14.01], [1.0, 13.69, 8.84], [4.79, 1.81, 3.07], [9.89, 8.16, 3.61], [2.77, 1.83, 13.8], [4.36, 9.62, 9.94], [9.03, 13.59, 12.22], [12.84, 2.5, 7.82], [2.23, 12.34, 7.07], [7.85, 11.23, 12.18], [12.59, 4.77, 3.28], [4.59, 12.03, 10.71], [3.91, 1.0, 10.12], [11.7, 0.44, 3.69], [12.56, 12.74, 11.22], [10.21, 5.55, 7.24], [2.43, 8.69, 1.92], [4.7, 12.59, 7.13], [0.5, 9.53, 11.67], [9.11, 12.27, 4.97], [11.89, 1.92, 10.32], [13.34, 9.14, 13.82], [1.09, 1.34, 2.79], [6.01, 10.25, 2.51], [7.14, 5.29, 9.31], [13.36, 12.55, 4.93], [0.41, 8.36, 3.5], [8.45, 3.44, 13.92], [8.33, 1.45, 3.44], [10.45, 8.98, 6.0], [6.68, 11.81, 4.49], [6.3, 5.86, 2.41], [1.05, 3.06, 8.79]], "Se": [[2.64, 1.4, 7.93], [7.26, 5.09, 12.22], [10.53, 11.59, 3.17], [5.68, 13.71, 9.07], [3.71, 10.29, 3.5], [5.39, 3.49, 9.68], [1.82, 3.46, 11.09], [2.57, 13.26, 10.99], [11.65, 11.54, 13.0], [12.44, 8.2, 2.46], [2.79, 2.78, 4.12], [5.54, 13.83, 5.26], [3.99, 6.11, 4.24], [12.1, 5.48, 8.82], [12.71, 8.34, 6.59], [0.81, 2.99, 0.81], [0.33, 7.52, 10.27], [10.24, 11.24, 6.8]], "Te": [[3.11, 13.98, 1.19], [10.87, 3.54, 12.2], [11.16, 7.46, 12.07], [3.03, 9.59, 12.29], [6.85, 9.02, 10.85], [10.24, 5.52, 4.57], [8.73, 10.16, 0.19], [13.88, 11.11, 9.67], [5.63, 12.34, 13.19], [5.49, 6.7, 7.53], [10.47, 13.86, 9.97], [1.95, 9.69, 7.07], [6.18, 10.47, 6.87], [13.28, 2.52, 4.58], [0.46, 6.68, 14.17], [8.93, 5.74, 1.17], [7.16, 13.79, 2.01], [5.06, 3.15, 0.52], [1.66, 13.12, 4.64], [8.76, 3.54, 7.95], [6.69, 3.27, 4.31], [12.89, 14.05, 7.31], [7.56, 1.38, 11.5], [7.0, 8.12, 4.01], [9.51, 0.54, 5.62], [13.85, 0.75, 11.82], [0.64, 10.63, 1.26], [13.32, 13.81, 1.39], [9.15, 7.82, 8.0], [1.81, 5.36, 7.61], [0.42, 5.87, 4.46], [5.2, 7.36, 0.19], [10.34, 2.14, 1.92]]}}, "density": {"method": "The volume that VASP's r²SCAN+rVV10 gave after the learned potential's quench.", "known_error": "It was about 4% under the measured density in 32 chalcogenide glasses and films.", "g_per_cm3": 5.25}, "thermal_conductivity": {"method": "Calculated by the harmonic theory of Allen and Feldman, in r²SCAN+rVV10 without spin, by our plane-wave PAW DFT code. That relaxed the cell's atoms again at its volume, to 0.003 eV/Å, and found its force constants by perturbation theory, at 300 eV and Γ. They were interpolated to 4×4×4 wavevectors. The long-ranged forces of the Born charges are left out in this cell, where the filled and empty levels at that k-point, which may be a defect's, lie within 0.5 eV, and the levels there are smeared by 0.05 eV. A mode's diffusivity sums its couplings to the others by the heat flux, and we gave that sum's delta function a Gaussian's standard deviation of 0.35 meV, which is four spacings of the lower half of the modes. The modes have Bose–Einstein statistics, and the structure is frozen at every temperature. Anharmonicity, the long free paths of sound waves, any electrons' heat and a film's interfaces are left out.", "known_error": "It usually reads low, and it failed its check on changes. For about 35 chalcogenide glasses and films at room temperature, it gave a median of about 0.75 of the measured value, and 0.6 to 1.15 for eight in ten. Most bulk selenides read about 0.7, as did Ge₂Sb₂Te₅, the best-measured film, while one laboratory's films and two Te-rich glasses mostly read high. It followed the changes among bulk Ge–Ga–Se glasses, but among like tellurides it did worse than assuming none. Other temperatures are unchecked, and many such glasses soften or crystallise below 600 K.", "at_300_k_w_per_m_k": 0.181, "along_x_y_and_z_at_300_k_w_per_m_k": [0.193, 0.174, 0.176], "by_temperature_w_per_m_k": {"100 K": 0.166, "150 K": 0.175, "200 K": 0.178, "250 K": 0.18, "300 K": 0.181, "400 K": 0.182, "500 K": 0.182, "600 K": 0.183}}, "notes_on_the_results": {"remarks": ["1 of the 6 melts showed Bragg peaks at first, and ended amorphous only when cooled again, faster.", "1 of the 6 melts ended with crystallites or stacked layers, and is left out."]}, "run_times": ["r²SCAN+rVV10 relaxation, perturbation theory and Allen–Feldman sums in our DFT code (100 atoms): 815 s on 16 vCPUs (AMD EPYC)."]}